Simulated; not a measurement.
{"formula": "La3AuSiS7", "space_group": "P6_3", "property": "piezoelectric response", "method": {"name": "r²SCAN, from the Berry phases and stresses of strained cells, the Born charges and the vibrations at Γ, at 0 K", "program": "dft", "known_error": "In our tests of r²SCAN on three crystals like wurtzite, d₃₃ was 2 to 20% from the measured one, and a soft crystal's coefficients, or those whose electrons' and atoms' parts largely cancel, can be much further off."}, "notes": ["The coefficients are the independent ones of one domain, in Voigt's notation, with x along a and y in the plane of a and b. e is for a held strain, and d for a free crystal. Both change sign in the inverted crystal.", "The values leave out spin–orbit coupling.", "The remaining notes are on the crystal's structure and ground state.", "The gap in r²SCAN is typically 20 to 30% too narrow, by our tests.", "With spin–orbit coupling a gap in r²SCAN is usually too narrow, so it needn't be nearer the real one than the gap without."], "structure": {"cell": {"a": 10.446, "c": 5.874}, "sites": [["La", "6c", 0.1219, 0.3585, 0], ["Au", "2a", 0, 0, 0.0223], ["Si", "2b", "1/3", "2/3", 0.4115], ["S", "2b", "1/3", "2/3", 0.7702], ["S", "6c", 0.0879, 0.2636, 0.512], ["S", "6c", 0.1183, 0.5915, 0.2712]], "relaxed_in": "r²SCAN", "starting_structure": "a guess, made by putting other elements into another crystal's structure, and relaxing or resizing it with learned potentials"}, "values": {"largest_longitudinal_e_C_per_m2": 0.36, "largest_longitudinal_d_pC_per_N": 6.8, "largest_shear_d_pC_per_N": 10.3, "size_of_hydrostatic_d_pC_per_N": 2.3, "largest_longitudinal_g_mV_m_per_N": 46.8, "largest_thickness_coupling_k2_percent": 0.8, "largest_shear_thickness_coupling_k2_percent": 2.4, "largest_clamped_film_e31f_C_per_m2": 0.53, "largest_harvesting_figure_GPa": 2.0, "e_C_per_m2": {"e14": 0.09, "e15": 0.23, "e31": 0.39, "e33": -0.36}, "d_pC_per_N": {"d14": 2.9, "d15": 7.0, "d31": 4.5, "d33": -6.8}, "elastic_constants_GPa": {"C11": 114, "C12": 40.4, "C13": 46.3, "C33": 116, "C44": 32.9}}, "ground_state": {"method": "r²SCAN", "program": "dft", "energy_above_hull_meV_per_atom": 0, "magnetic_order": "none"}, "notes_on_the_results": {"notes": ["The longitudinal e is largest in size along c, at −0.36 C/m². Of that, −0.17 comes from the electrons with the atoms held, and −0.19 from the atoms' shifts, to which the vibration at 176 cm⁻¹ (82% S and 16% La, by kinetic energy) gives −0.22.", "A plate's most nearly longitudinal thickness vibration has a coupling k² of up to 0.8%, with the plate's normal along c. Along it, the static permittivity with the cell held is 15.7, and the stiffness against stretching is 116 GPa. A shear thickness vibration's k² is up to 2.4%, with the normal along any direction 32° from c. Its motion is along (x, y, z) = (0.85, 0.12, −0.51) if the normal lies between x and z, with an e of 0.34 C/m² in size and a stiffness at zero field of 33.9 GPa. The static permittivity along that normal is 15.5.", "In a film that its substrate holds in the plane, the transverse coefficient e₃₁,f, which is the charge on its faces for a stretch in the plane, is up to 0.53 C/m² in size, with the film's normal along c. With that normal, e₃₁,f is +0.53 C/m² for any stretch in the plane. Of the +0.53, +0.13 comes from the electrons with the atoms held, and +0.40 from the atoms' shifts, to which the vibration at 48 cm⁻¹ (52% Au and 38% La, by kinetic energy) gives +0.24. The harvesting figure e₃₁,f²/ε is up to 2.0 GPa, with the normal along c, where the film's relative permittivity is 15.8.", "In size, the largest longitudinal d is 6.8 pC/N, along c. The largest voltage coefficient g of a plate with electrodes on its faces, which is d over the free crystal's permittivity, both along its normal, is 46.8 mV m/N, along c. The largest shear coefficient of any cut is 10.3 pC/N in size, with the field along any direction 31° from c, and the shear in a plane that contains the field. The hydrostatic coefficient, which is the polarisation that an equal pressure on all sides gives, is 2.3 pC/N in size. For a field along the polar axis, in whichever sense gives the larger result, the least of the three principal strain coefficients is −4.5 pC/N."]}, "run_times": {"this_property": ["r²SCAN DFPT Γ-point phonons, permittivity and Born charges with their ground state (24 atoms, 45 k-points, further k-points of its own for the field's response): 2.5 min on 16 vCPUs (AMD EPYC).", "r²SCAN single point with Berry-phase polarisation, 5 runs (24 atoms, 96 k-points): 16 to 43 s each on 16 vCPUs (AMD EPYC), summing to 2.2 min.", "Together these used 75 vCPU-minutes."]}}